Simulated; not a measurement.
{"formula": "C45H27EuO6", "space_group": "P1", "property": "orbital make-up of the electronic states", "method": {"name": "r²SCAN+rVV10, with Löwdin's projections of the states", "program": "our DFT code", "known_error": "In our tests on 61 crystals, our DFT code and VASP agreed within 0.05 eV on a centre and 1 point on a share nine times in ten, but another choice of orbitals often changes a share by 10 to 60% of itself, and typically moves a centre by 0.1 eV, or by 0.3 for an early metal's d and 0.7 for a metal's p."}, "notes": ["Our DFT code projects the states on free atoms' orbitals, made orthogonal by Löwdin's method, and our own script averages over energy, so counts and shares are approximate.", "A shell's centre is the mean energy of the middle 80% of its filled states, over all its element's atoms, and its marks are the means around their 10% and 90% points. Its count includes its share of the bonds, so a formally empty shell has one too.", "What a shell has below the lowest energy that is counted, as in the 2s bands of N, O and F, is left out, so its count can be short.", "Energies are from the Fermi level, and states are counted down to −12 eV. A shell may have gaps between its marks, so its centre is a mean and needn't be a level. Weight in a distant band can pull a mark far out, and the centre too.", "Densities of states are of both spins, and are converged to about 5%, except beside narrow peaks and in dips. Those at the Fermi level are averaged over about 0.1 eV, so beside a steep edge they take in its tail.", "The rest of the states lies in shells that aren't named, such as most elements' outer s, or in no orbital, as between the atoms. Most metals' empty p shells aren't projected on, so their neighbours' counts and shares take in part of that weight.", "The d shell of Eu is wide enough to take in part of the neighbours' states, so its weight in the filled states and at the Fermi level can be too high.", "These states are calculated without spin–orbit coupling, which would split Eu 4f.", "The remaining notes are on the crystal's structure and ground state.", "r²SCAN can make the volume of a compound of divalent Eu 5% too small. It also binds trivalent Eu too weakly, by about 0.6 eV for each Eu atom beyond its usual error, in our test against measurement."], "caution": "The crystal's structure or ground state is in some doubt; see the notes after the results.", "structure": {"cell": {"a": 3.755, "b": 15.515, "c": 15.959, "alpha": 118.33, "beta": 94.35, "gamma": 94.98}, "sites": [["Eu", "1a", 0, 0, 0], ["H", "1a", 0.0936, 0.3734, 0.8032], ["H", "1a", 0.1019, 0.8633, 0.7422], ["H", "1a", 0.1242, 0.4325, 0.5064], ["H", "1a", 0.1384, 0.7209, 0.4388], ["H", "1a", 0.2001, 0.8002, 0.2465], ["H", "1a", 0.2275, 0.8443, 0.1192], ["H", "1a", 0.2782, 0.3186, 0.5642], ["H", "1a", 0.279, 0.1481, 0.5359], ["H", "1a", 0.3357, 0.6359, 0.2209], ["H", "1a", 0.3631, 0.442, 0.1749], ["H", "1a", 0.3649, 0.2712, 0.1408], ["H", "1a", 0.3911, 0.7413, 0.7756], ["H", "1a", 0.4323, 0.8767, 0.4524], ["H", "1a", 0.4982, 0.5149, 0.0644], ["H", "1a", 0.537, 0.6163, 0.6216], ["H", "1a", 0.5953, 0.4691, 0.901], ["H", "1a", 0.6307, 0.2216, 0.9424], ["H", "1a", 0.6598, 0.582, 0.3311], ["H", "1a", 0.6681, 0.4169, 0.7338], ["H", "1a", 0.671, 0.0337, 0.2578], ["H", "1a", 0.6787, 0.0501, 0.55], ["H", "1a", 0.6815, 0.4542, 0.6002], ["H", "1a", 0.919, 0.2252, 0.6453], ["H", "1a", 0.9516, 0.3708, 0.9515], ["H", "1a", 0.9567, 0.5487, 0.4544], ["H", "1a", 0.969, 0.7168, 0.5849], ["H", "1a", 0.972, 0.0062, 0.3828], ["C", "1a", 0.1044, 0.7847, 0.5913], ["C", "1a", 0.1449, 0.1617, 0.4817], ["C", "1a", 0.1469, 0.2562, 0.4973], ["C", "1a", 0.178, 0.8671, 0.6798], ["C", "1a", 0.1971, 0.7873, 0.5081], ["C", "1a", 0.2745, 0.7478, 0.178], ["C", "1a", 0.2877, 0.7724, 0.1065], ["C", "1a", 0.3006, 0.8226, 0.9521], ["C", "1a", 0.3498, 0.6541, 0.1633], ["C", "1a", 0.352, 0.9579, 0.6908], ["C", "1a", 0.3531, 0.0418, 0.8689], ["C", "1a", 0.3593, 0.8734, 0.5155], ["C", "1a", 0.3749, 0.7042, 0.0149], ["C", "1a", 0.3773, 0.7242, 0.9376], ["C", "1a", 0.4334, 0.0449, 0.7802], ["C", "1a", 0.4371, 0.5868, 0.0767], ["C", "1a", 0.4399, 0.9608, 0.6059], ["C", "1a", 0.4444, 0.6527, 0.8464], ["C", "1a", 0.4495, 0.6089, 0.0001], ["C", "1a", 0.4496, 0.6708, 0.767], ["C", "1a", 0.482, 0.1271, 0.1707], ["C", "1a", 0.4956, 0.331, 0.2092], ["C", "1a", 0.4969, 0.4269, 0.2283], ["C", "1a", 0.5272, 0.5589, 0.8337], ["C", "1a", 0.5298, 0.5398, 0.9107], ["C", "1a", 0.5323, 0.6007, 0.681], ["C", "1a", 0.5947, 0.134, 0.7879], ["C", "1a", 0.6049, 0.049, 0.6141], ["C", "1a", 0.6078, 0.4877, 0.7427], ["C", "1a", 0.6128, 0.5083, 0.6686], ["C", "1a", 0.6539, 0.2118, 0.2644], ["C", "1a", 0.66, 0.3088, 0.2788], ["C", "1a", 0.6635, 0.5065, 0.3174], ["C", "1a", 0.6836, 0.1353, 0.7024], ["C", "1a", 0.6929, 0.2219, 0.8775], ["C", "1a", 0.8024, 0.096, 0.3243], ["C", "1a", 0.8034, 0.1931, 0.3368], ["C", "1a", 0.8259, 0.4884, 0.3859], ["C", "1a", 0.8278, 0.3901, 0.3694], ["C", "1a", 0.8581, 0.2244, 0.7103], ["C", "1a", 0.8708, 0.3051, 0.8823], ["C", "1a", 0.9528, 0.3067, 0.7979], ["C", "1a", 0.9702, 0.081, 0.3944], ["C", "1a", 0.9803, 0.2751, 0.4257], ["C", "1a", 0.9885, 0.3709, 0.4395], ["O", "1a", 0.0432, 0.8271, 0.9], ["O", "1a", 0.1551, 0.099, 0.923], ["O", "1a", 0.2237, 0.069, 0.1687], ["O", "1a", 0.4802, 0.9772, 0.8865], ["O", "1a", 0.4907, 0.9013, 0.0193], ["O", "1a", 0.5936, 0.1167, 0.0929]], "relaxed_in": "r²SCAN+rVV10", "starting_structure": "a measured one from the Crystallography Open Database"}, "values": {"filled_shells": {"Eu 5d": {"electrons_per_atom": 1.0, "centre_eV": -5.08, "lower_mark_eV": -8.1, "upper_mark_eV": -2.0}, "Eu 4f": {"electrons_per_atom": 6.4, "centre_eV": -1.02, "lower_mark_eV": -1.7, "upper_mark_eV": -0.5}, "H 1s": {"electrons_per_atom": 0.7, "centre_eV": -6.3, "lower_mark_eV": -10.0, "upper_mark_eV": -3.7}, "C 2p": {"electrons_per_atom": 2.7, "centre_eV": -5.3, "lower_mark_eV": -9.8, "upper_mark_eV": -1.6}, "O 2p": {"electrons_per_atom": 4.6, "centre_eV": -4.25, "lower_mark_eV": -7.8, "upper_mark_eV": -1.9}}, "states_at_the_fermi_level_per_eV_per_atom": 0.13, "mean_states_per_eV_per_atom_in_ranges_from_the_fermi_level": {"−1.5 to 0 eV": 0.13, "−0.3 to 0 eV": 0.14, "0 to 0.3 eV": 0.04, "0 to 1.5 eV": 0.008}, "shares_at_the_fermi_level_percent": {"C 2p": 56, "Eu 4f": 38, "O 2p": 4, "the rest": 1}, "states_at_the_fermi_level_per_eV_per_atom_of_its_element": {"Eu 5d": 0.025, "Eu 4f": 4.05, "H 1s": 0.0, "C 2p": 0.13, "O 2p": 0.078}}, "ground_state": {"method": "r²SCAN+rVV10", "program": "our DFT code", "energy_above_hull_meV_per_atom": 173, "magnetic_order": "ferromagnetic", "kind_of_order_is_decided_in_this_method": false}, "notes_on_the_results": {"notes": ["Within 1.5 eV of the Fermi level the density of states, per eV and atom and averaged over about 0.1 eV, is highest (0.34) at the lower end of that range. Within 1.5 eV of the Fermi level it is lowest (0.000) at +1.00 eV.", "The remaining notes are on the crystal's structure and ground state.", "The crystal's relaxation began in space group R3 with 79 atoms in the primitive cell, and didn't keep that symmetry.", "Its Eu has a moment of about 6 μB, which marks it as trivalent, or nearly so. The real trivalent ion has no moment in its ground state, since its orbital moment, which is left out here, cancels its spin. r²SCAN+rVV10 also puts its one empty majority-spin 4f level at or just above the Fermi level, which closes any real gap or makes it far too narrow.", "The magnetic order is undecided, since the lowest states are too close to rank with confidence.", "The ground state's Fermi level lies about 0.8 eV above a gap of about 0.4 eV, with 9 electrons between them for every 79 atoms, and less than 0.1 eV below a gap of about 1.8 eV, with 1 hole between them for every 79 atoms. A functional without exact exchange, or a high symmetry, can spread out a carrier that the real crystal traps. r²SCAN puts europium's filled 4f states too high, which often closes a gap, and then makes its magnetic order unreliable. In that functional the crystal's electrons nearly fill whole bands, so the real one may well be a semiconductor.", "r²SCAN+rVV10 can choose the wrong magnetic order in a metal."]}, "run_times": {"this_property": ["Our DFT code, r²SCAN+rVV10 single point with density of states, with its SCF unconverged (79 atoms, 90 k-points, 450-point k-mesh for the density of states, spin-polarised): 37 min on 16 vCPUs (AMD EPYC).", "Our DFT code, r²SCAN+rVV10 single point with density of states (79 atoms, 90 k-points, 450-point k-mesh for the density of states, spin-polarised): 46 min on 32 vCPUs (Intel Xeon).", "Together these used 34 vCPU-hours."]}}